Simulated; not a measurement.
{"series": "Knocking atoms off Si(100)-(2×1), with one H on each dimer atom, then modified (H replaced by Br: 4 in the cell, or 3.4 per nm²), along the normal", "what_changes": "the kicked atoms", "about": "These values are gathered from the members' own records, and the series may have further members that aren't given here. A pair of members is compared in the methods that have both. The methods disagree on it if two put it in opposite orders, each by more than any stated margin, and it's otherwise too close to tell if one is within that margin. Signs are counted likewise. A percentage is null where the mean size is within the margin. Agreement between methods doesn't show that they're right.", "quantities": [{"quantity": "the least kick that takes it off, in eV", "methods_and_checks": ["Molecular dynamics in r²SCAN in VASP, on few k-points, with each threshold found to within 3%. Where surfaces are compared, each has one site, chosen for its few bonds to the host, and beside a foreign atom if any is. It needn't be the easiest site. A group's atoms all get the same velocity, and the threshold for a recoil of just one of them could be quite different. A sample was searched again in other functionals. Three thresholds in r²SCAN were checked against electron-beam damage. A threshold's largest part is the energy to free an atom, which was checked by 24 elements' cohesive energies, without zero-point or spin–orbit terms. In r²SCAN those are a mean of 0.36 eV (6%) off, and the differences between elements 0.51 eV (25%), of which 94% have the right sign. The three thresholds meet the marks that were set beforehand, but those differences miss theirs, of 20%, so a comparison between elemental solids is rough."], "members": [{"member": "Br from atom 73, with 1 bond to Si", "r²SCAN": 4.89}, {"member": "SiBr from atom 64, with 3 bonds to Si", "note": "A weaker kick tears the group apart, so this doesn't show how strongly its leading atom is held. Its own record lists doubts.", "r²SCAN": 18.5}]}, {"quantity": "the frozen removal energy, in eV", "methods_and_checks": ["In VASP, on few k-points. The energy to take the kicked atoms far away with every atom frozen, theirs and the slab's, as single points on the r²SCAN structure. The slab and the free atoms are each neutral, and each the lowest that a few starting spins led to. The other methods start from r²SCAN's electronic states, and only rVV10 has long-range dispersion. Nothing relaxes, so it's more than a desorption energy. It can't be measured."], "members": [{"member": "Br from atom 73, with 1 bond to Si", "r²SCAN": 3.65, "r²SCAN+rVV10": 3.78, "PBEsol": 3.84, "RPBE": 3.33, "HSE06": 3.6}, {"member": "SiBr from atom 64, with 3 bonds to Si", "note": "Its own record lists doubts.", "r²SCAN": 6.4, "r²SCAN+rVV10": 6.66, "PBEsol": 6.41, "RPBE": 5.64, "HSE06": 6.47}], "agreement": {"margin": 0.1, "all methods": {"on_each_member's_sign": {"agree": 2, "disagree": 0}, "on_each_pair's_order": {"agree": 1, "disagree": 0}}, "r²SCAN+rVV10 against r²SCAN": {"on_each_member's_sign": {"agree": 2, "disagree": 0}, "on_each_pair's_order": {"agree": 1, "disagree": 0}, "mean_difference": 0.195, "mean_absolute_difference_as_percent_of_the_mean_size": 3.9, "mean_absolute_difference_in_changes_between_members_as_percent_of_their_mean_size": 4.7}, "PBEsol against r²SCAN": {"on_each_member's_sign": {"agree": 2, "disagree": 0}, "on_each_pair's_order": {"agree": 1, "disagree": 0}, "mean_difference": 0.1, "mean_absolute_difference_as_percent_of_the_mean_size": 2.0, "mean_absolute_difference_in_changes_between_members_as_percent_of_their_mean_size": 6.5}, "RPBE against r²SCAN": {"on_each_member's_sign": {"agree": 2, "disagree": 0}, "on_each_pair's_order": {"agree": 1, "disagree": 0}, "mean_difference": -0.54, "mean_absolute_difference_as_percent_of_the_mean_size": 10.7, "mean_absolute_difference_in_changes_between_members_as_percent_of_their_mean_size": 16.0}, "HSE06 against r²SCAN": {"on_each_member's_sign": {"agree": 2, "disagree": 0}, "on_each_pair's_order": {"agree": 1, "disagree": 0}, "mean_difference": 0.01, "mean_absolute_difference_as_percent_of_the_mean_size": 1.2, "mean_absolute_difference_in_changes_between_members_as_percent_of_their_mean_size": 4.4}}}]}